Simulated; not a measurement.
{"material": "amorphous Si₉₂Ti₈ oxide", "family": "silicate glasses and oxynitrides", "design": {"base": "Si", "second": "Ti", "second_percent": 8, "third": null, "third_percent": 0, "fourth": null, "fourth_percent": 0, "nitrogen": 0}, "nominal_atomic_percent": {"O": 66.67, "Si": 30.67, "Ti": 2.67}, "method": "One cell of this glass, which learned potentials quenched from the melt and DFT then relaxed. One cell's values scatter about the glass's. Springs kept the hot anions from pairing. So fast a quench leaves more disorder than a real glass has, and the composition may really crystallise or unmix. VASP then calculated the cells in r²SCAN+rVV10 at one k-point, without spin. A cell counts as relaxed if no force is over 0.15 eV/Å. A learned potential proposes how the ions follow a strain or a field, and directions in which it slides are pinned. That can leave one cell's modulus a fifth too high. The moduli are Voigt's averages, an upper bound. Neighbours are counted within 1.32 times the cation's usual distance to its three nearest anions, and their means are over the cations. The mean bond length averages each kind of bond's median. The formation energy is from the elements' crystals and molecules, whose runs had their own cutoff and k-meshes, with no correction. The electrons' responses are plain r²SCAN's. The spectrum is of independent electrons on a finer mesh, with the empty bands raised by HSE06's shift. Tauc's line is fitted where α is 30,000 to 100,000 per cm, and no gap is given where it ends well below the cells' lowest transitions. The index is at 633 nm, from ε∞ in a finite field, with that spectrum's dispersion.", "check_against_measurements": {"summary": "Against measurements on dense films and bulk glasses of oxides and oxynitrides, this method's mean error, and its root-mean-square error in a change, were: density 1% low and 5% (45 cases); Young's modulus 18% low and 21% (29 cases); index 1% high and 3% (34 cases); dielectric constant κ 3% low and 37% (76 cases); Tauc gap 13% low and 23% (31 cases, and 1 with no value). Over amorphous materials of all sorts, they were 1% high and 2% for 50 bond lengths, and 1% high and 13% for 53 coordination numbers. No formation energy or thermal conductivity was compared.", "properties": {"density": {"bar": "met", "least_change_taken_as_resolved": "12%"}, "Young's modulus": {"bar": "missed, with an error in a change of 21% (23% among films), against a bar of 11% and 64% for predicting no change", "least_change_taken_as_resolved": "26%"}, "refractive index": {"bar": "missed, with an error in a change of 4.1% among films, against a bar of 3.5% and 19% for predicting no change", "least_change_taken_as_resolved": "7%"}, "dielectric constant κ": {"bar": "missed, with an error in a change of 37% (45% among films), against a bar of 15% and 90% for predicting no change", "least_change_taken_as_resolved": "57%"}, "Tauc gap": {"bar": "missed, with an error in a change of 23%, against a bar of 9% and 39% for predicting no change", "least_change_taken_as_resolved": "26%"}, "mean bond length": {"bar": "missed, with an error in a change of 2.7% among films, against a bar of 2% and 22% for predicting no change", "least_change_taken_as_resolved": "4%"}, "mean coordination number": {"bar": "missed, with an error in a change of 13% (15% among films), against a bar of 10% and 69% for predicting no change", "least_change_taken_as_resolved": "17%"}}}, "atoms_in_the_cell": {"O": 66, "Si": 30, "Ti": 3}, "density_g_per_cm3": 2.368, "youngs_modulus_gpa": 69.604, "mean_coordination": 4.061, "mean_bond_length_angstrom": 1.645, "formation_energy_ev_per_atom": -2.977, "static_dielectric_constant": 4.279, "refractive_index": 1.527, "tauc_gap_ev": 4.733, "bulk_modulus_gpa": 33.704, "shear_modulus_gpa": 30.111, "electronic_dielectric_constant": 2.298, "hse06_gap_between_levels_at_gamma_ev": 5.304, "failures": [], "structure_from_the_learned_potential": {"cubic_cell_side_angstrom": 11.374, "positions_angstrom": {"O": [[5.832, 11.119, 6.306], [7.509, 3.356, 5.478], [10.67, 9.204, 1.36], [10.476, 7.678, 10.513], [1.457, 3.349, 5.373], [6.11, 3.541, 0.407], [8.768, 5.855, 9.37], [1.086, 1.682, 3.452], [9.006, 6.398, 0.769], [10.87, 0.423, 1.839], [2.267, 6.551, 11.277], [6.992, 5.427, 1.843], [11.218, 4.31, 7.905], [8.416, 5.717, 6.467], [8.808, 8.719, 8.504], [8.784, 9.615, 10.96], [0.279, 2.95, 1.297], [2.369, 8.607, 1.512], [8.92, 5.316, 3.429], [1.509, 5.703, 6.363], [9.834, 8.619, 6.022], [4.799, 0.17, 8.73], [7.668, 3.836, 8.107], [5.836, 2.157, 7.26], [4.422, 1.725, 1.185], [9.945, 10.084, 3.726], [1.796, 10.915, 8.39], [4.764, 7.669, 8.891], [4.202, 10.957, 11.162], [3.576, 10.758, 2.37], [9.186, 3.851, 1.213], [6.616, 10.149, 9.695], [6.975, 7.771, 10.303], [10.825, 5.071, 10.986], [0.128, 9.028, 8.104], [2.975, 8.945, 4.251], [6.069, 5.349, 4.462], [4.368, 7.014, 3.541], [10.03, 11.096, 6.211], [4.571, 4.849, 2.172], [1.973, 0.887, 0.998], [8.364, 1.507, 6.986], [10.546, 6.762, 7.466], [1.211, 6.367, 8.9], [4.381, 8.22, 11.308], [6.416, 6.146, 7.873], [10.454, 2.627, 10.403], [5.533, 9.116, 4.625], [3.4, 3.921, 7.075], [1.881, 2.101, 8.383], [1.186, 0.812, 6.027], [3.537, 0.918, 6.742], [10.489, 2.121, 5.316], [3.436, 4.825, 4.595], [1.646, 3.997, 9.967], [4.381, 7.383, 6.218], [4.354, 2.653, 10.01], [7.846, 10.053, 5.152], [6.461, 8.657, 7.029], [10.745, 1.584, 7.939], [3.573, 5.259, 9.358], [5.418, 5.921, 11.117], [11.296, 10.22, 10.358], [1.067, 10.153, 3.109], [2.093, 8.92, 10.137], [6.272, 1.098, 10.78]], "Si": [[7.321, 2.727, 6.967], [5.711, 4.975, 1.012], [5.044, 0.745, 7.258], [2.492, 4.477, 5.858], [6.436, 9.731, 5.802], [5.481, 11.207, 10.136], [2.536, 9.577, 2.814], [0.721, 1.99, 4.992], [2.761, 8.116, 0.021], [10.528, 3.6, 0.319], [10.327, 9.187, 11.162], [10.958, 10.308, 2.503], [4.287, 8.103, 4.715], [2.111, 5.601, 9.985], [10.144, 8.323, 7.585], [0.443, 5.799, 7.592], [0.728, 1.497, 1.877], [7.893, 5.446, 8.013], [5.288, 2.281, 11.288], [9.438, 9.966, 5.242], [7.814, 9.068, 9.79], [4.628, 5.435, 3.695], [5.483, 7.422, 7.458], [9.722, 6.244, 10.686], [3.531, 0.375, 1.082], [2.063, 0.787, 7.389], [8.582, 5.241, 1.837], [1.021, 9.765, 9.238], [5.396, 7.364, 10.379], [9.908, 1.269, 6.593]], "Ti": [[3.265, 3.533, 8.876], [7.795, 5.028, 4.891], [0.148, 2.864, 8.936]]}}, "structure_relaxed_by_dft": {"cubic_cell_side_angstrom": 11.271, "positions_angstrom": {"O": [[6.142, 11.097, 6.469], [7.624, 3.381, 5.462], [10.481, 9.204, 1.251], [10.399, 7.695, 10.328], [1.546, 3.216, 5.341], [6.14, 3.476, 0.577], [8.638, 5.905, 9.328], [1.076, 1.65, 3.385], [9.026, 6.453, 0.795], [10.716, 0.51, 1.736], [2.203, 6.38, 11.206], [6.996, 5.482, 1.855], [11.116, 4.147, 7.793], [8.23, 5.831, 6.467], [8.701, 8.635, 8.274], [8.71, 9.669, 10.662], [0.351, 2.989, 1.231], [2.168, 8.442, 1.502], [8.938, 5.379, 3.441], [1.466, 5.606, 6.263], [9.852, 8.477, 5.82], [4.72, 0.397, 8.674], [7.596, 3.88, 8.107], [5.791, 2.271, 7.135], [4.445, 1.604, 1.311], [9.692, 10.087, 3.594], [1.958, 10.669, 8.217], [4.59, 7.638, 8.907], [4.165, 10.826, 11.041], [3.47, 10.529, 2.349], [9.154, 3.897, 1.201], [6.507, 10.115, 9.421], [6.881, 7.798, 10.195], [10.762, 5.078, 10.82], [0.148, 8.914, 7.95], [2.682, 8.707, 4.222], [6.043, 5.275, 4.468], [4.496, 7.084, 3.6], [9.672, 10.935, 6.121], [4.555, 4.924, 2.16], [1.968, 0.861, 0.953], [8.352, 1.584, 7.104], [10.428, 6.634, 7.38], [1.186, 6.228, 8.8], [4.302, 8.064, 0.082], [6.208, 6.067, 7.902], [10.374, 2.604, 10.279], [5.077, 9.336, 4.863], [3.439, 3.897, 7.007], [1.994, 1.98, 8.248], [1.234, 0.665, 5.911], [3.632, 0.772, 6.511], [10.435, 2.032, 5.319], [3.395, 4.877, 4.534], [1.658, 3.848, 9.833], [4.157, 7.295, 6.248], [4.336, 2.671, 10.108], [7.651, 9.584, 5.0], [6.279, 8.522, 7.029], [10.773, 1.342, 7.881], [3.555, 5.172, 9.282], [5.461, 5.828, 10.98], [0.001, 10.198, 10.166], [0.93, 10.097, 3.056], [2.07, 8.732, 10.026], [6.268, 1.061, 10.757]], "Si": [[7.317, 2.789, 6.946], [5.73, 4.962, 1.036], [5.099, 0.809, 7.171], [2.504, 4.418, 5.797], [6.307, 9.633, 5.848], [5.428, 11.153, 10.018], [2.356, 9.415, 2.791], [0.756, 1.894, 4.942], [2.675, 7.948, 0.052], [10.466, 3.615, 0.271], [10.232, 9.213, 10.938], [10.746, 10.294, 2.405], [4.07, 8.086, 4.784], [2.075, 5.464, 9.89], [10.067, 8.21, 7.409], [0.414, 5.659, 7.499], [0.732, 1.518, 1.808], [7.736, 5.488, 8.006], [5.301, 2.232, 0.065], [9.242, 9.781, 5.099], [7.715, 9.047, 9.553], [4.627, 5.477, 3.69], [5.268, 7.328, 7.471], [9.662, 6.27, 10.579], [3.503, 0.297, 1.097], [2.174, 0.671, 7.238], [8.588, 5.294, 1.854], [1.078, 9.614, 9.078], [5.329, 7.312, 10.342], [9.819, 1.183, 6.583]], "Ti": [[3.337, 3.435, 8.803], [7.784, 5.067, 4.877], [0.214, 2.714, 8.827]]}}, "run_times": ["melt and quench on the learned potential PET-MAD-S 1.6 (with VASP's single points, to correct its pressure), 4 runs (99 to 102 atoms): 5,130 to 5,673 s each on 4 vCPUs (AMD EPYC).", "r²SCAN+rVV10 relaxation in VASP, 6 runs (99 to 102 atoms): 265 to 745 s each on 16 vCPUs (AMD EPYC, Intel Xeon).", "r²SCAN response to a field in VASP, 4 runs (99 to 102 atoms): 1,126 to 2,576 s each on 16 vCPUs (AMD EPYC).", "r²SCAN response to a field in VASP (again, by damped steps, as the Born charges had missed their sum rule), 2 runs (99 to 102 atoms): 1,603 to 2,637 s each on 16 vCPUs (AMD EPYC).", "r²SCAN+rVV10 force constants in VASP, 4 runs (99 to 102 atoms): 742 to 1,087 s each on 16 vCPUs (AMD EPYC).", "r²SCAN+rVV10 elastic constants in VASP, 6 runs (99 to 102 atoms): 746 to 1,280 s each on 16 vCPUs (AMD EPYC, Intel Xeon).", "HSE06 levels in VASP, 4 runs (99 to 102 atoms): 184 to 221 s each on 16 vCPUs (AMD EPYC, Intel Xeon).", "r²SCAN optical spectrum in VASP, 4 runs (99 to 102 atoms): 570 to 839 s each on 16 vCPUs (AMD EPYC, Intel Xeon).", "melt and quench on the learned potential PET-MAD-S 1.6, 2 runs (99 atoms): 7,252 to 7,351 s each on 4 vCPUs (AMD EPYC)."]}